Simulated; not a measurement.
{"material": "amorphous SiO₂/largely crystalline HfO₂ with an oxide layer of 75% Sr and 25% Li", "family": "dipole layers between amorphous silica and largely crystalline hafnia", "design": {"dopant": "Sr", "codopant": "Li", "share": 25}, "added_cations_1e14_per_cm2": {"Li": 1.81, "Sr": 5.44}, "method": "Learned potentials made this structure. NEP89 quenched the two films, and PET-MAD relaxed them, and then, with every mass set to 25 u, melted the middle of the stack at 5000 K, held it at 3200 K for 4.5 ps, cooled it to 1400 K in 9 ps and then to 100 K, and relaxed it. r²SCAN at 500 eV (PAW, Γ point, dipole correction) then relaxed it for up to 12 steps, towards 0.12 eV/Å. Atoms tagged 0 stayed where the potentials put them, and those tagged 2 moved as one body. The undoped stacks' and crystalline oxides' values were calculated beforehand in the DFT code, with the same PAW files. A threshold shift is the vacuum step of a blank, which is the same stack with a layer of HfO₂, less this stack's.", "check_against_measurements": "This method missed its check: for six elements, differences between mean shifts were 0.32 V off, where 0.25 was allowed and predicting no change gives 0.44. That supports a large change's direction, and not its size. The other quantities are unchecked. No measured shift was compared for Li. Measured with Sr alone, in other stacks: the most negative of five caps of unknown dose (Kirsch et al., Applied Physics Letters, 2008), whose shifts were 0.25 to 0.6 V in size (Sivasubramani et al., VLSI Symposium 2007).", "limits": "There is no silicon channel, gate metal or fixed charge, and the layer was put at the interface by hand. The potentials have no explicit long-range electrostatics. PET-MAD's energies favour large dipoles more than r²SCAN's do, so it probably exaggerates differences between layers. The slab's free faces can set its gap. The melt's height is fixed by an assumed volume for each oxide, which the added thickness mostly repeats.", "note": "This is one small glass. Its step scatters from glass to glass by 0.6 to 1.2 V, depending on the layer, so only the mean of many is a prediction. A state's shares are as the DFT code divides it among the atoms, and another division would give other shares.", "zero_of_the_shifts": "The blank only adds HfO₂ to HfO₂, which should shift nothing, yet its vacuum step lies 0.26 ± 0.05 V from that of the stack with no layer, for an unknown cause. So the zero of these shifts is unsure by about that much, and those from the blank were mostly more negative than the measured ones.", "threshold_shift_of_all_cells_V": {"mean": -1.219, "standard_error": 0.075, "cells": 128, "mean_from_the_stack_with_no_layer": -0.954}, "r2SCAN": {"vacuum_step_hafnia_less_silica_eV": 0.072, "slab_gap_eV": 4.435, "highest_filled_state_shares": {"O": 0.95, "Si": 0.0, "Hf": 0.04, "Sr": 0.0, "Li": 0.01}, "lowest_empty_state_shares": {"O": 0.68, "Si": 0.17, "Hf": 0.02, "Sr": 0.11, "Li": 0.02}, "threshold_shift_V": -1.849, "largest_force_left_eV_per_angstrom": 0.104, "dopants": {"Li": {"effective_coordination_number": 3.44, "oxygen_bond_angstrom": 1.978, "share_of_its_oxygens_on_Si": 0.5, "share_of_its_oxygens_on_Hf": 0.62}, "Sr": {"effective_coordination_number": 5.13, "oxygen_bond_angstrom": 2.515, "share_of_its_oxygens_on_Si": 0.65, "share_of_its_oxygens_on_Hf": 0.52}}, "Si_O_Si_bridges": 42, "oxygens_on_one_Si": 12, "O_O_bonds": 0}, "structure_from_the_learned_potentials": {"cell_angstrom": [10.5, 10.5, 29.0], "elements": "O O Si O Si Si Si O O O O Si O O O O O O O Si O Si O Si O Si Si O O Si O Si O O O O O Si O O Si O Si Si O O Si O O O O Si Si O O O Si O Si O O O O O O O O Si O Si Si O O O O O Hf O O Hf Hf Hf O O Hf O O O O O Hf O O Hf Hf Hf Hf O O O O O Hf O Hf O O O Hf O O O O O O O Hf Hf Hf Hf Hf O Hf Hf O O O O O O Hf O O Hf O O O Hf O O Hf O O O O O O O Sr O Sr Li O Sr O Sr Sr Li Sr", "tags": "101011100100100101101010100100100100001110111010000001001110011101100010112121111111211222211212121111211221211222221111112121111111211112211111111111111111111", "positions_angstrom": [[3.542, 1.131, 9.958], [4.858, 1.587, 7.679], [5.089, 7.046, 9.516], [4.294, 5.002, 6.757], [1.24, 3.944, 11.57], [3.579, 1.803, 11.473], [1.87, 7.643, 14.036], [9.667, 4.363, 6.162], [8.791, 8.791, 8.305], [2.064, 2.531, 11.456], [9.619, 6.216, 7.825], [8.195, 3.984, 6.782], [4.569, 6.382, 10.885], [8.882, 0.385, 5.21], [7.023, 5.058, 6.426], [10.439, 3.872, 10.49], [2.601, 3.229, 5.946], [3.291, 0.58, 12.57], [8.052, 2.656, 10.633], [2.325, 1.642, 6.046], [0.931, 6.379, 14.504], [7.65, 1.052, 6.056], [0.818, 8.809, 13.752], [9.894, 7.629, 8.561], [5.838, 9.246, 12.478], [5.708, 5.776, 7.014], [1.197, 8.036, 6.286], [9.157, 6.485, 12.739], [0.794, 8.129, 7.883], [0.125, 5.529, 6.731], [5.818, 8.448, 9.856], [8.999, 10.402, 8.311], [2.305, 1.253, 7.65], [2.783, 7.276, 12.693], [0.942, 1.291, 5.304], [7.701, 0.554, 7.608], [5.988, 5.991, 8.602], [3.509, 1.893, 8.556], [8.928, 0.887, 12.448], [7.003, 0.209, 10.679], [3.542, 5.959, 12.079], [0.524, 9.231, 5.433], [6.606, 9.112, 11.11], [3.006, 1.192, 14.136], [10.265, 4.174, 15.427], [8.339, 3.732, 8.379], [1.036, 4.744, 14.635], [3.242, 3.494, 8.566], [4.696, 9.592, 7.122], [5.389, 7.23, 6.352], [7.774, 2.646, 6.003], [4.857, 0.524, 6.421], [4.173, 8.086, 7.03], [8.282, 5.387, 10.523], [3.883, 7.493, 8.524], [3.593, 0.827, 5.437], [8.846, 3.967, 9.958], [3.006, 7.94, 15.164], [8.863, 6.811, 11.223], [1.544, 5.079, 7.391], [6.196, 0.616, 5.523], [0.704, 4.143, 13.082], [5.02, 2.433, 11.578], [10.034, 7.314, 10.154], [0.556, 6.672, 5.665], [9.39, 0.478, 9.799], [2.381, 5.076, 11.335], [10.387, 0.167, 5.79], [2.803, 8.039, 6.169], [2.924, 4.26, 7.161], [8.394, 1.058, 10.975], [10.269, 0.291, 7.401], [4.974, 2.767, 20.53], [8.431, 1.019, 20.985], [6.038, 4.514, 21.966], [3.83, 0.385, 15.275], [1.763, 6.261, 22.943], [4.971, 6.257, 20.518], [1.915, 2.338, 17.347], [9.085, 8.037, 18.99], [4.511, 4.145, 15.021], [1.447, 2.788, 19.26], [7.399, 2.682, 19.253], [8.448, 8.022, 20.966], [9.448, 1.012, 22.721], [0.516, 1.014, 19.784], [9.88, 2.764, 18.333], [6.036, 1.014, 21.973], [8.234, 2.762, 23.067], [3.092, 8.012, 22.904], [6.926, 6.267, 21.348], [5.419, 8.214, 17.108], [1.43, 1.261, 14.298], [1.763, 9.758, 22.946], [4.032, 8.009, 21.067], [6.926, 2.763, 21.348], [1.425, 6.194, 19.264], [8.232, 6.256, 23.063], [7.445, 6.337, 19.242], [6.472, 3.122, 15.146], [8.057, 1.125, 17.084], [10.027, 9.819, 18.259], [9.45, 4.513, 22.708], [2.909, 4.453, 19.23], [6.874, 9.77, 17.1], [3.088, 1.01, 22.894], [0.011, 2.754, 22.004], [8.09, 8.05, 17.183], [6.926, 9.764, 21.351], [8.415, 4.507, 20.937], [2.495, 6.284, 21.089], [8.231, 9.758, 23.074], [0.01, 6.26, 22.007], [0.01, 9.758, 22.016], [6.035, 8.014, 21.975], [0.723, 4.507, 23.78], [3.978, 4.507, 21.014], [4.042, 1.014, 21.079], [3.55, 1.145, 17.224], [8.943, 4.534, 18.954], [6.567, 2.63, 17.209], [7.052, 9.697, 15.163], [9.448, 8.012, 22.716], [6.714, 6.374, 17.083], [3.09, 4.514, 22.892], [0.419, 4.483, 19.765], [2.504, 9.765, 21.093], [2.18, 6.374, 17.446], [2.441, 9.755, 17.38], [3.887, 2.542, 13.999], [3.377, 7.923, 17.179], [5.002, 9.76, 20.542], [0.722, 1.012, 23.79], [9.024, 0.993, 19.025], [3.111, 8.058, 19.214], [9.908, 6.246, 18.367], [5.538, 0.766, 17.556], [1.762, 2.759, 22.941], [0.722, 8.007, 23.788], [7.585, 9.791, 19.25], [1.517, 9.787, 19.236], [7.564, 4.482, 17.316], [4.534, 3.019, 16.897], [2.501, 2.725, 21.102], [7.909, 8.146, 11.224], [3.1, 0.999, 19.223], [0.558, 8.038, 19.719], [4.898, 5.697, 16.419], [5.338, 7.817, 14.3], [2.496, 4.418, 15.236], [0.756, 0.102, 12.247], [3.248, 4.689, 17.394], [7.276, 6.459, 15.19], [6.108, 0.958, 13.658], [4.449, 5.374, 13.304], [10.438, 1.878, 16.051], [9.085, 8.069, 14.718], [6.069, 1.992, 10.15], [8.296, 4.602, 14.109]]}, "structure_after_r2SCAN": {"cell_angstrom": [10.5, 10.5, 29.0], "elements": "O O Si O Si Si Si O O O O Si O O O O O O O Si O Si O Si O Si Si O O Si O Si O O O O O Si O O Si O Si Si O O Si O O O O Si Si O O O Si O Si O O O O O O O O Si O Si Si O O O O O Hf O O Hf Hf Hf O O Hf O O O O O Hf O O Hf Hf Hf Hf O O O O O Hf O Hf O O O Hf O O O O O O O Hf Hf Hf Hf Hf O Hf Hf O O O O O O Hf O O Hf O O O Hf O O Hf O O O O O O O Sr O Sr Li O Sr O Sr Sr Li Sr", "tags": "101011100100100101101010100100100100001110111010000001001110011101100010112121111111211222211212121111211221211222221111112121111111211112211111111111111111111", "positions_angstrom": [[3.58, 1.097, 9.922], [4.858, 1.587, 7.679], [5.086, 7.041, 9.504], [4.294, 5.002, 6.757], [1.169, 3.902, 11.403], [3.471, 1.776, 11.439], [1.566, 7.577, 13.797], [9.667, 4.363, 6.162], [8.791, 8.791, 8.305], [1.967, 2.484, 11.261], [9.619, 6.216, 7.825], [8.195, 3.984, 6.782], [4.514, 6.407, 10.856], [8.882, 0.385, 5.21], [7.023, 5.058, 6.426], [10.368, 3.857, 10.353], [2.601, 3.229, 5.946], [3.096, 0.483, 12.417], [7.967, 2.676, 10.618], [2.325, 1.642, 6.046], [0.685, 6.308, 14.312], [7.65, 1.052, 6.056], [0.484, 8.7, 13.472], [9.894, 7.629, 8.561], [5.673, 9.242, 12.319], [5.708, 5.776, 7.014], [1.197, 8.036, 6.286], [8.955, 6.386, 12.693], [0.794, 8.129, 7.883], [0.125, 5.529, 6.731], [5.88, 8.418, 9.752], [8.999, 10.402, 8.311], [2.305, 1.253, 7.65], [2.52, 7.228, 12.468], [0.942, 1.291, 5.304], [7.701, 0.554, 7.608], [5.988, 5.991, 8.602], [3.509, 1.893, 8.556], [8.836, 0.882, 12.416], [6.948, 0.224, 10.604], [3.358, 5.936, 11.918], [0.524, 9.231, 5.433], [6.564, 9.127, 11.036], [2.71, 1.104, 13.953], [9.948, 4.093, 15.146], [8.339, 3.732, 8.379], [0.765, 4.684, 14.455], [3.242, 3.494, 8.566], [4.696, 9.592, 7.122], [5.389, 7.23, 6.352], [7.774, 2.646, 6.003], [4.857, 0.524, 6.421], [4.173, 8.086, 7.03], [8.211, 5.419, 10.433], [3.883, 7.493, 8.524], [3.593, 0.827, 5.437], [8.777, 3.979, 9.941], [2.681, 7.944, 14.915], [8.781, 6.814, 11.192], [1.544, 5.079, 7.391], [6.196, 0.616, 5.523], [0.637, 4.095, 12.894], [4.924, 2.391, 11.586], [10.0, 7.32, 10.158], [0.556, 6.672, 5.665], [9.355, 0.502, 9.793], [2.289, 5.033, 11.082], [10.387, 0.167, 5.79], [2.803, 8.039, 6.169], [2.924, 4.26, 7.161], [8.316, 1.083, 10.952], [10.269, 0.291, 7.401], [4.528, 2.699, 20.248], [7.968, 0.961, 20.716], [5.574, 4.447, 21.699], [3.578, 0.34, 15.077], [1.299, 6.194, 22.676], [4.523, 6.188, 20.236], [1.506, 2.238, 17.076], [8.675, 7.973, 18.757], [4.173, 4.075, 14.864], [1.015, 2.73, 18.988], [6.988, 2.636, 18.991], [7.977, 7.948, 20.703], [8.984, 0.945, 22.454], [0.084, 0.946, 19.539], [9.472, 2.694, 18.062], [5.572, 0.947, 21.706], [7.77, 2.695, 22.8], [2.629, 7.945, 22.637], [6.462, 6.2, 21.081], [5.024, 8.159, 16.874], [1.135, 1.093, 14.079], [1.299, 9.691, 22.679], [3.578, 7.941, 20.815], [6.463, 2.696, 21.081], [0.992, 6.13, 18.991], [7.768, 6.189, 22.796], [7.018, 6.259, 18.972], [6.083, 3.043, 14.937], [7.655, 1.058, 16.835], [9.623, 9.752, 17.989], [8.986, 4.445, 22.441], [2.456, 4.39, 18.944], [6.467, 9.697, 16.909], [2.625, 0.943, 22.627], [-0.452, 2.687, 21.737], [7.69, 7.984, 16.959], [6.462, 9.697, 21.084], [7.953, 4.443, 20.671], [2.049, 6.213, 20.822], [7.768, 9.691, 22.806], [-0.453, 6.193, 21.74], [-0.454, 9.691, 21.749], [5.572, 7.947, 21.708], [0.259, 4.44, 23.513], [3.52, 4.439, 20.753], [3.592, 0.946, 20.833], [3.162, 1.076, 17.017], [8.527, 4.468, 18.701], [6.18, 2.547, 17.018], [6.708, 9.619, 14.974], [8.984, 7.945, 22.449], [6.323, 6.312, 16.867], [2.627, 4.447, 22.625], [-0.024, 4.419, 19.516], [2.061, 9.696, 20.831], [1.732, 6.351, 17.166], [2.041, 9.695, 17.114], [3.472, 2.518, 13.753], [2.98, 7.86, 16.939], [4.558, 9.692, 20.264], [0.259, 0.945, 23.523], [8.628, 0.932, 18.777], [2.676, 7.996, 18.952], [9.486, 6.186, 18.11], [5.146, 0.699, 17.382], [1.298, 2.692, 22.674], [0.258, 7.94, 23.521], [7.182, 9.722, 18.991], [1.094, 9.72, 18.967], [7.187, 4.416, 17.033], [4.157, 2.947, 16.695], [2.055, 2.664, 20.835], [7.907, 8.216, 11.229], [2.661, 0.926, 18.976], [0.127, 7.977, 19.479], [4.499, 5.646, 16.233], [5.022, 7.821, 14.11], [2.178, 4.347, 15.144], [0.592, -0.027, 12.001], [2.781, 4.65, 17.112], [6.89, 6.424, 14.97], [5.817, 0.907, 13.582], [4.172, 5.323, 13.176], [10.053, 1.778, 15.757], [8.76, 8.033, 14.575], [5.982, 1.967, 10.178], [7.898, 4.54, 14.006]]}, "run_times": ["melt and quench of 2 cells with the learned potential PET-MAD, 64 runs (159 atoms): 2,457 to 6,247 s each on 4 vCPUs (AMD EPYC, Intel Xeon).", "r²SCAN relaxation, 128 runs (159 atoms): 148 to 805 s each on 16 vCPUs (AMD EPYC, Intel Xeon).", "HSE06 single point, 4 runs (159 atoms): 485 to 818 s each on 16 vCPUs (AMD EPYC, Intel Xeon)."]}